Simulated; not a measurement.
{"material": "amorphous Sb₁₇Te₄₇Se₃₆", "family": "infrared chalcogenide glasses", "design": {"base": "Te", "second": "Se", "second_percent": 36, "third": "Sb", "third_percent": 17, "fourth": null, "fourth_percent": 0}, "nominal_atomic_percent": {"Sb": 17.0, "Se": 36.0, "Te": 47.0}, "method": "One cell of this glass, which learned potentials quenched from the melt and DFT then relaxed. One cell's values scatter about the glass's. The melts were cooled under a load, which was chosen to bring six trial glasses near their measured densities. So fast a quench leaves more disorder than a real glass has, and the composition may really crystallise or unmix. VASP then calculated the cells in r²SCAN+rVV10 at one k-point, without spin. A cell counts as relaxed if no force is over 0.15 eV/Å. A learned potential proposes how the ions follow a strain or a field, and directions in which it slides are pinned. That can leave one cell's modulus a fifth too high. The moduli are Voigt's averages, an upper bound. Neighbours are counted within 0.4 Å of the sum of their covalent radii but not across four-membered rings, and their means are over the atoms. The mean bond length averages each kind of bond's median. The formation energy is from the elements' crystals and molecules, whose runs had their own cutoff and k-meshes, with no correction. The electrons' responses are plain r²SCAN's. The spectrum is of independent electrons on a finer mesh, with the empty bands raised by HSE06's shift. Tauc's line is fitted where α is 100,000 to 400,000 per cm. The index is at 1550 nm, from that spectrum alone. The index leaves out the defects' absorption, below the Tauc gap or under 0.25 eV in r²SCAN. A nearly gapless cell's index can be a fifth from the others'.", "check_against_measurements": {"summary": "Against measurements on chalcogenide films and glasses, this method's mean error, and its root-mean-square error in a change, were: density 3% low and 4% (32 cases, and 1 with no value); Young's modulus 14% low and 20% (32 cases); index 7% high and 11% (18 cases); dielectric constant κ 4% high and 24% (8 cases, and 2 with no value); Tauc gap 22% low and 29% (27 cases). Over amorphous materials of all sorts, they were 1% high and 2% for 50 bond lengths, and 1% high and 13% for 53 coordination numbers. Between like materials the Tauc gap did no better than predicting no change. There were too few cases to judge dielectric constant κ. No formation energy or thermal conductivity was compared.", "properties": {"density": {"bar": "met", "least_change_taken_as_resolved": "10%"}, "Young's modulus": {"bar": "missed, with an error in a change of 20%, against a bar of 13% and 44% for predicting no change", "least_change_taken_as_resolved": "22%"}, "refractive index": {"bar": "missed, with an error in a change of 11%, against a bar of 3.5% and 22% for predicting no change", "least_change_taken_as_resolved": "13%"}, "mean bond length": {"bar": "missed, with an error in a change of 2.7% among films, against a bar of 2% and 22% for predicting no change", "least_change_taken_as_resolved": "4%"}, "mean coordination number": {"bar": "missed, with an error in a change of 13% (15% among films), against a bar of 10% and 69% for predicting no change", "least_change_taken_as_resolved": "17%"}}, "failed": {"Tauc gap, between like materials": "an error in a change of 29%, against a bar of 9% and 24% for predicting no change"}}, "atoms_in_the_cell": {"Sb": 18, "Se": 37, "Te": 48}, "density_g_per_cm3": 5.399, "youngs_modulus_gpa": 19.321, "mean_coordination": 2.427, "mean_bond_length_angstrom": 2.736, "formation_energy_ev_per_atom": -0.001, "bulk_modulus_gpa": 17.153, "shear_modulus_gpa": 7.362, "failures": [], "structure_from_the_learned_potential": {"cubic_cell_side_angstrom": 14.917, "positions_angstrom": {"Sb": [[12.989, 13.163, 12.638], [7.574, 5.504, 9.541], [9.324, 12.567, 1.297], [10.966, 13.465, 9.344], [3.308, 4.777, 9.848], [12.714, 6.784, 13.94], [13.695, 3.176, 6.034], [7.024, 6.667, 13.436], [3.252, 6.579, 13.346], [12.821, 2.114, 13.116], [9.973, 2.731, 10.074], [4.678, 13.674, 13.652], [12.829, 11.87, 2.614], [10.774, 10.585, 6.524], [7.416, 12.148, 7.781], [5.112, 7.938, 1.791], [14.418, 12.187, 7.891], [6.841, 0.776, 11.177]], "Se": [[0.504, 3.898, 4.106], [9.488, 11.282, 9.219], [0.268, 4.917, 11.506], [6.791, 5.76, 1.189], [6.278, 11.879, 14.67], [2.347, 11.388, 9.147], [12.297, 7.798, 1.394], [3.365, 6.14, 1.082], [9.948, 4.927, 8.659], [4.848, 7.32, 4.362], [4.543, 13.836, 1.407], [0.578, 14.768, 8.147], [11.612, 9.038, 12.749], [5.463, 2.325, 1.721], [11.684, 1.747, 7.843], [0.22, 12.066, 5.232], [12.148, 13.173, 6.916], [11.9, 9.821, 4.096], [14.515, 4.989, 0.432], [10.738, 13.286, 3.426], [2.079, 9.38, 6.446], [7.949, 3.776, 11.535], [10.009, 8.065, 7.132], [5.176, 4.951, 12.576], [4.9, 0.196, 5.603], [11.843, 3.948, 11.462], [8.15, 14.818, 8.143], [13.429, 0.444, 11.275], [5.038, 8.492, 13.51], [6.179, 0.872, 13.672], [7.323, 13.979, 2.855], [9.761, 13.87, 12.413], [12.783, 11.827, 10.378], [8.512, 11.728, 5.471], [1.588, 3.748, 8.128], [11.628, 11.265, 0.43], [0.722, 12.666, 12.852]], "Te": [[5.901, 9.279, 7.566], [5.534, 8.837, 10.29], [8.891, 9.088, 14.704], [5.756, 13.023, 10.694], [8.488, 7.984, 10.775], [2.803, 7.782, 10.132], [2.857, 1.786, 4.907], [2.227, 11.316, 0.753], [2.5, 6.222, 4.144], [1.825, 3.054, 13.64], [4.627, 5.098, 7.324], [1.892, 6.882, 6.807], [7.481, 2.544, 5.085], [3.205, 13.77, 9.359], [5.452, 11.265, 4.096], [9.313, 6.402, 1.586], [7.806, 10.949, 12.846], [14.545, 9.46, 5.308], [3.141, 10.073, 3.088], [8.148, 10.003, 2.282], [7.648, 7.328, 6.577], [2.415, 2.237, 1.338], [9.809, 0.777, 6.379], [0.076, 9.63, 1.373], [0.342, 8.428, 13.685], [7.972, 1.395, 2.205], [1.982, 14.226, 1.406], [2.386, 1.014, 11.817], [13.274, 9.197, 7.809], [10.061, 1.257, 13.405], [12.55, 5.778, 6.033], [10.124, 5.173, 14.135], [4.413, 1.858, 10.01], [5.067, 3.669, 3.847], [6.521, 3.026, 7.811], [14.277, 3.641, 9.497], [1.308, 10.544, 11.577], [13.883, 5.991, 2.653], [4.223, 12.753, 6.15], [10.656, 3.914, 2.833], [14.8, 7.385, 10.799], [13.646, 14.557, 0.64], [0.536, 0.135, 5.594], [11.346, 7.74, 10.603], [14.56, 1.871, 2.362], [10.045, 4.708, 5.409], [12.123, 1.766, 4.105], [10.84, 0.337, 1.131]]}}, "structure_relaxed_by_dft": {"cubic_cell_side_angstrom": 15.12, "positions_angstrom": {"Sb": [[13.48, 13.24, 12.645], [7.209, 4.504, 9.866], [9.649, 12.374, 1.509], [11.272, 13.579, 9.249], [3.08, 4.689, 9.382], [12.896, 6.902, 13.763], [13.945, 3.246, 5.921], [6.917, 6.512, 13.916], [3.235, 6.73, 13.953], [13.117, 1.968, 13.58], [10.385, 2.538, 10.214], [4.775, 13.803, 14.002], [13.139, 11.852, 2.71], [11.02, 10.636, 6.123], [7.477, 12.776, 7.889], [5.025, 7.917, 2.24], [14.84, 12.472, 7.893], [7.047, 0.839, 11.665]], "Se": [[0.323, 4.024, 3.899], [9.595, 11.563, 8.848], [0.478, 5.085, 11.438], [7.229, 5.685, 1.323], [6.399, 12.1, 0.017], [2.899, 11.692, 9.173], [12.446, 7.929, 1.014], [3.251, 6.179, 1.536], [9.599, 4.625, 8.849], [4.387, 7.742, 4.957], [4.479, 13.952, 1.575], [0.838, 14.858, 7.847], [11.44, 9.057, 12.823], [5.371, 2.415, 1.828], [11.958, 1.682, 8.16], [0.332, 11.987, 5.315], [12.541, 13.349, 6.946], [12.458, 9.637, 3.998], [14.834, 5.216, 0.23], [11.093, 13.168, 3.675], [1.847, 9.104, 7.317], [8.075, 3.442, 12.081], [10.082, 8.267, 6.898], [4.96, 4.911, 13.251], [4.443, 0.288, 5.92], [12.123, 3.883, 11.631], [8.282, 0.205, 8.491], [13.279, 0.436, 11.504], [5.179, 8.488, 14.356], [6.072, 0.936, 14.059], [8.521, 0.323, 2.624], [9.354, 14.717, 12.412], [12.912, 11.92, 10.454], [8.12, 12.903, 5.375], [1.335, 3.387, 7.961], [11.819, 11.366, 0.517], [0.974, 13.074, 12.618]], "Te": [[6.165, 9.807, 7.447], [6.36, 9.272, 10.289], [8.888, 9.04, 15.014], [6.059, 13.069, 11.214], [8.371, 7.447, 10.38], [3.206, 8.03, 10.821], [2.655, 1.829, 4.744], [2.401, 11.246, 0.897], [2.25, 6.274, 4.601], [1.209, 2.488, 13.581], [4.913, 4.957, 7.191], [1.311, 6.567, 7.299], [7.448, 2.888, 5.095], [3.963, 14.006, 9.627], [6.004, 11.713, 4.323], [9.751, 6.433, 1.418], [8.478, 11.563, 13.722], [14.987, 9.449, 5.62], [3.342, 9.983, 3.305], [8.46, 9.85, 2.542], [7.653, 7.86, 6.221], [2.074, 2.056, 1.117], [9.964, 0.987, 6.643], [0.12, 9.664, 1.141], [0.177, 8.871, 13.58], [7.948, 2.729, 1.984], [1.964, 14.18, 1.346], [2.287, 0.497, 11.74], [13.091, 9.431, 7.753], [10.051, 1.492, 13.998], [12.697, 5.828, 6.104], [10.542, 5.07, 14.221], [4.23, 2.351, 10.704], [4.985, 3.814, 3.975], [6.214, 2.557, 7.792], [14.402, 3.676, 9.701], [2.089, 10.782, 11.514], [14.111, 6.275, 2.338], [3.891, 12.969, 5.722], [10.998, 3.898, 2.931], [0.422, 7.584, 10.644], [13.818, 14.803, 0.405], [0.359, 0.156, 5.344], [11.099, 8.351, 10.438], [14.553, 1.749, 2.234], [10.191, 4.882, 5.385], [12.143, 1.682, 4.268], [10.802, 0.161, 1.24]]}}, "run_times": ["melt and quench on a learned NEP in LAMMPS, and an anneal on PET-MAD-S 1.6, 6 runs (97 to 103 atoms): 973 to 1,121 s each on 4 vCPUs (AMD EPYC).", "r²SCAN+rVV10 relaxation in VASP, 6 runs (97 to 103 atoms): 1,443 to 2,864 s each on 16 vCPUs (AMD EPYC, Intel Xeon).", "r²SCAN response to a field in VASP (97 atoms): 6,882 s on 16 vCPUs (AMD EPYC).", "r²SCAN+rVV10 elastic constants in VASP, 6 runs (97 to 103 atoms): 1,118 to 7,573 s each on 16 vCPUs (AMD EPYC, Intel Xeon).", "HSE06 levels in VASP, 4 runs (97 to 103 atoms): 171 to 279 s each on 16 vCPUs (AMD EPYC, Intel Xeon).", "r²SCAN optical spectrum in VASP, 4 runs (97 to 103 atoms): 543 to 1,046 s each on 16 vCPUs (AMD EPYC, Intel Xeon).", "r²SCAN response to a field in VASP, with no result, 3 runs: 63 to 143 s each on 16 vCPUs (AMD EPYC, Intel Xeon)."]}